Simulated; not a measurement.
{"formula": "La5Pd2Ga", "space_group": "I4/mcm", "property": "relaxed structure and formation energy", "method": {"name": "r²SCAN", "program": "dft", "known_error": "On alloys and other crystals with few anions or none in our tests, it missed measured formation enthalpies by 0.05 eV per atom and volumes by 1.5% on average. Its competing phases and elements may have used any of our builds. Put on one zero, their energies agreed within 0.13 meV per atom in nine of ten, but about one magnetic run in fifty ended in another state."}, "notes": ["A learned potential took the relaxation's first steps, and DFT finished it. No distortion of lower symmetry was looked for, except any that an order of spins or orbitals brings, so the crystal may be unstable against one.", "The hull is built from a list of measured and predicted phases of these elements, in the same method. Most of those were relaxed by a learned potential and then loosely by DFT, which in a few left the potential's cell as it was.", "In our tests the cohesive energies of 22 transition metals missed by 0.4 eV per atom on average, and a compound carries its elements' errors in proportion.", "The states at the Fermi level are averaged over about 0.1 eV.", "A label such as La1 counts that element's sites, in the structure's order.", "The formation energy is relative to double hcp La, fcc Pd (ferromagnetic in r²SCAN, unlike the real metal; the moments lower that metal by about 10 meV per Pd atom) and α-Ga.", "Our list of phases has no other structure of this formula, so none was compared."], "structure": {"cell": {"a": 8.162, "c": 13.677}, "sites": [["La", "4c", 0, 0, 0], ["La", "16l", 0.1622, 0.6622, 0.1451], ["Pd", "8h", 0.3702, 0.8702, 0], ["Ga", "4a", 0, 0, 0.25]], "relaxed_in": "r²SCAN", "before_relaxation": {"source": "a calculated one from the Alexandria database", "space_group": "I4/mcm", "cell": {"a": 8.167, "c": 13.667}, "sites": [["La", "4c", 0, 0, 0], ["La", "16l", 0.1626, 0.6626, 0.1457], ["Pd", "8h", 0.3707, 0.8707, 0], ["Ga", "4a", 0, 0, 0.25]]}}, "values": {"formation_energy_eV_per_atom": -0.592, "energy_above_hull_meV_per_atom": 27, "cohesive_energy_eV_per_atom": 4.43, "band_gap_eV": 0.0, "states_at_fermi_level_per_eV_per_atom": 0.6, "unenhanced_sommerfeld_coefficient_mJ_per_K2_per_mol_of_atoms": 1.41, "density_g_per_cm3": 7.12, "volume_Å3_per_atom": 28.47, "magnetic_order": "none", "dimensions_of_bonding": 3, "is_polar": false, "nearest_neighbours_Å": {"Pd–Pd": 3.0, "La–Pd": 3.11, "La–Ga": 3.38}, "neighbours": {"La1": "4 Pd at 3.20 Å, 2 Ga at 3.42 Å and 8 La at 3.65 Å", "La2": "3 Pd (2 at 3.11 and 1 at 3.12 Å), 2 Ga at 3.38 Å and 7 La at 3.51 to 3.97 Å", "Pd": "1 Pd at 3.00 Å and 8 La (4 at 3.11, 2 at 3.12 and 2 at 3.20 Å)", "Ga": "10 La (8 at 3.38 and 2 at 3.42 Å)"}, "lowest_mixture_of_other_formulas": [{"formula": "La7Pd3", "space_group": "P6_3mc", "share_of_atoms": 0.417, "formation_energy_eV_per_atom": -0.534, "structure_is_from": "the Materials Project"}, {"formula": "La5Ga3", "space_group": "P4/ncc", "share_of_atoms": 0.333, "formation_energy_eV_per_atom": -0.557, "structure_is_from": "the Materials Project"}, {"formula": "LaPd", "space_group": "Cmcm", "share_of_atoms": 0.25, "formation_energy_eV_per_atom": -0.844, "structure_is_from": "the Materials Project"}], "energy_above_that_mixture_meV_per_atom": 27}, "notes_on_the_results": {"notes": ["The relaxed crystal is itself among the listed phases, one from Alexandria.", "No lower state came from starting with parallel or opposed spins."]}, "run_times": {"relaxation_and_ground_state": ["The learned potential PET-MAD, first guess at the structure, which DFT may not use (16 atoms): 11 s on 4 vCPUs (AMD EPYC).", "r²SCAN single point, 8 runs (16 atoms): from 20 s (75 k-points, light settings) to 3.4 min (75 k-points, spin-polarised, light settings) on 4 vCPUs (Intel Xeon), summing to 13 min.", "r²SCAN single point, 3 runs (16 atoms, 75 k-points, spin-polarised, light settings): 14 to 23 s each on 16 vCPUs (AMD EPYC), summing to 59 s.", "r²SCAN relaxation (16 atoms, 5×5×5 k-mesh, 5 steps): 16 s on 16 vCPUs (AMD EPYC).", "r²SCAN single point with band energies (16 atoms, 5×5×5 k-mesh, bands at 59 k-points): 15 s on 16 vCPUs (AMD EPYC).", "Together these used 77 vCPU-minutes."]}}